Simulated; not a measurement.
{"formula": "KSb3O4Br2", "space_group": "Amm2", "property": "effective masses", "method": {"name": "r²SCAN without spin–orbit coupling or phonons, as the bare bands' conductivity masses, averaged over each edge's carriers at 300 K", "program": "The DFT code and BoltzTraP2 26.3.1", "known_error": "In our tests against HSE06 with spin–orbit coupling, r²SCAN's mean masses were 8% off for the electrons of 12 semiconductors and 13% off for the holes of nine, which were mostly too light."}, "notes": ["A carrier's mass is the harmonic mean over directions.", "The distance to the next band is the least at one k-point, among the states within 0.1 eV of the edge.", "Spin–orbit coupling on its heavy atoms can change the masses markedly.", "Coordinates of k are in the reciprocal axes of the conventional cell.", "The remaining notes are on the crystal's structure and ground state.", "The gap in r²SCAN is typically 20 to 30% too narrow, by our tests."], "structure": {"cell": {"a": 5.447, "b": 5.443, "c": 13.225}, "sites": [["K", "2a", 0, 0, 0], ["Sb", "2a", 0, 0, 0.284], ["Sb", "2b", 0.5, 0, 0.4389], ["Sb", "2b", 0.5, 0, 0.7815], ["O", "8f", 0.2633, 0.236, 0.3601], ["Br", "2a", 0, 0, 0.6387], ["Br", "2b", 0.5, 0, 0.1234]], "relaxed_in": "r²SCAN", "starting_structure": "a calculated one, made by putting other elements into a structure from the Materials Project or the Crystallography Open Database and relaxing it with the learned potential PET-OMat"}, "values": {"electron_mass_mₑ": 0.62, "electron_masses_by_direction_mₑ": {"along a": 0.42, "along b": 0.43, "along c": 5.6}, "electron_density_of_states_mass_mₑ": 0.91, "effective_density_of_conduction_states_at_300_K_per_cm3": 2.2e+19, "conduction_bottom_at": "zone-boundary point k = (0, 0, 1)", "distance_to_the_next_conduction_band_eV": 0.81, "hole_mass_mₑ": 1.6, "hole_masses_by_direction_mₑ": {"along b": 0.8, "along c": 1.7, "along a": 18}, "hole_density_of_states_mass_mₑ": 5.2, "effective_density_of_valence_states_at_300_K_per_cm3": 3e+20, "valence_top_at": "near k = (0.5, 0.34, 1)", "distance_to_the_next_valence_band_eV": 0.28}, "ground_state": {"method": "r²SCAN", "program": "dft", "energy_above_hull_meV_per_atom": 54, "magnetic_order": "none"}, "run_times": {"this_property": ["r²SCAN single point with band energies, 2 runs (10 atoms, 75 k-points): 8 s (bands at 1 k-point) and 20 s (bands at 62 k-points) on 4 vCPUs (Intel Xeon).", "r²SCAN single point with band energies, 5 runs (10 atoms, 75 k-points): from 11 s (bands at 284 k-points) to 31 s (bands at 320 k-points) on 16 vCPUs (Intel Xeon), summing to 78 s.", "BoltzTraP2, band interpolation and Boltzmann transport (10 atoms, 3 bands, 672 irreducible k-points): 19 s on 4 vCPUs (Intel Xeon).", "Together these used 24 vCPU-minutes."]}}